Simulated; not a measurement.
{"property": "binding energies and charge levels of a defect pair", "host": "bulk 2H-MoS₂", "formula": "MoS2", "space_group": "P6_3/mmc", "defect": "Re on a site of Mo next to an interstitial H", "symbol": "Re_Mo–H_i", "method": "The defects' values and the gaps are calculated by DFT, and not measured. The main ones are the hybrid HSE06's, with r²SCAN's beside them where those were obtained. The program is the DFT code, a plane-wave PAW code, at 420 eV, with one mean-value k-point in each supercell. In every functional the cell is held at the measured lattice, and the host's sites and the distances between them are r²SCAN's. At each charge r²SCAN relaxed many starts in the small cell (sites, bonds made or broken, spins and random moves), and the best of those in the main cell. HSE06 then relaxed the best few at the charges that might be stable, with further starts where a carrier might settle on one atom. Charged cells have Kumagai and Oba's correction (Phys. Rev. B 89, 195205), by our own code, with the static permittivity. Band edges are the perfect crystal's in the same functional, a hybrid's from a coarse mesh plus r²SCAN's change to a fine one, and they aren't shifted to the measured gap. A hybrid's band edges have the atoms where its own relaxed perfect supercell has them. As a check of the size, r²SCAN's lowest structures were relaxed again in the large cell. There is no spin–orbit coupling, dispersion term or vibrational energy. Each run's spin is collinear and fixed. Open shells with no net spin were tried only on dangling bonds in a covalent crystal, or where some moments had turned over by themselves. Holes on separate anions were mostly tried only with parallel spins, so their net spin is undecided.", "known_error": "Against 60 measured levels of pairs, most of them in Si and none a deep one in an oxide, this method's HSE06 missed by 0.09 eV on average and by at most 0.42, so close levels or spins may be in the wrong order, and 14 of the 60 came out metastable or at or beyond a band's edge. Against 18 measured binding energies HSE06 missed by 0.21 eV on average and by at most 0.74, nearly always binding too strongly. Other functionals' values weren't checked against measurements. Levels in wide-gap oxides and nitrides are probably less sure, since they move with the share of exact exchange. The large cell moved about 95% of r²SCAN's levels and bindings by 0.09 eV or less, though it tends to move a layered host's further. Searching 61 defects again, with three times the random moves, found a lower state in HSE06 for 5 of them, by 0.2 to 0.5 eV, and at 7 of 183 stable charges.", "definitions": "The two parts are nearest neighbours of their kinds of site, and an interstitial lies beside its partner or on an atom beside it. A binding energy is the separate parts' energy less the pair's, so it's positive where they attract. At a fixed charge the parts share it in the cheapest way that their counted states allow, which may leave a hole (h⁺) or an electron (e⁻) to the crystal. At a given Fermi level each has its own stable charge, and electrons come and go at that level. A neutral defect is the lowest of its neutral state and its charged ones with their carriers given to the crystal, at the band's edge or self-trapped. Each charge has the lowest sites, shape and spin that were found for it, so a level may join states on unlike sites. Levels are thermodynamic. Stable charges, structures and unlabelled values are HSE06's. A level at or just beyond an edge is of a localised state, and may lie inside the real gap, above all where HSE06's is too narrow. Another functional's values are for the same charges, from its own valence band, and may lie outside its own gap. They're left out where no such state was obtained in it, or its lowest isn't counted. A state isn't counted if a carrier has over 30% of its weight spread on the far half of the atoms, so shallow, hydrogen-like levels are missing, and such a donor or acceptor shows as charged across the gap. Nor is one in which the host breaks down at an extreme charge, by joining its anions with more holes than the parts bring or by further atoms leaving their sites, though most that have a milder charge's shape do count, as do most pairs with v_O at +2. Such states weren't searched in full. A state's energy is its cell's less the perfect cell's, with its electrons exchanged at the valence band's top and no reservoir for its atoms. Its nearest atoms are in Å from its middle. An atom's moment is the spin in its share of the cell, which can be a neighbour's dangling bond's. A small v is a vacancy.", "notes_with_values_in_HSE06_unless_they_name_another_method": ["Some of these results are doubtful; see the notes after them."], "band_gap_eV": {"HSE06": 1.33, "r2SCAN": 1.0}, "binding_energies": {"at_fixed_charge": [{"reaction": "Re_Mo(+1) + H_i(+1) → Re_Mo–H_i(+2)", "binding_eV": {"HSE06": -0.51, "r2SCAN": -0.48, "r2SCAN_in_the_large_cell": -0.46}}, {"reaction": "Re_Mo(0) + H_i(0) → Re_Mo–H_i(0)", "binding_eV": {"HSE06": 0.77, "r2SCAN": 0.78, "r2SCAN_in_the_large_cell": 0.77}}], "by_fermi_level_in_HSE06": [{"fermi_level": "the valence band's top", "reaction": "Re_Mo(+1) + H_i(+1) → Re_Mo–H_i(+2)", "binding_eV": {"HSE06": -0.51}}, {"fermi_level": "mid-gap", "reaction": "Re_Mo(+1) + H_i(+1) + 2 e⁻ → Re_Mo–H_i(0)", "binding_eV": {"HSE06": 0.23}}, {"fermi_level": "the conduction band's bottom", "reaction": "Re_Mo(0) + H_i(-1) → Re_Mo–H_i(0) + e⁻", "binding_eV": {"HSE06": 0.59}}], "between_neutral_defects_in_HSE06": {"binding_eV": {"HSE06": 0.77}, "with_their_carriers_in_the_crystal": []}}, "stable_charges_in_HSE06": [2, 0], "charge_transition_levels": [{"transition": "(+2/0)", "above_valence_band_eV": {"HSE06": 0.29, "r2SCAN": 0.1, "r2SCAN_in_the_large_cell": 0.12}, "below_conduction_band_in_HSE06_eV": 1.04}], "levels_of_metastable_charges_between": [{"transition": "(+2/+1)", "above_valence_band_eV": {"HSE06": 0.31, "r2SCAN": 0.1, "r2SCAN_in_the_large_cell": 0.14}, "below_conduction_band_in_HSE06_eV": 1.02}, {"transition": "(+1/0)", "above_valence_band_eV": {"HSE06": 0.27, "r2SCAN": 0.1, "r2SCAN_in_the_large_cell": 0.11}, "below_conduction_band_in_HSE06_eV": 1.06}], "parts_alone": {"Re_Mo": {"stable_charges_in_HSE06": [1, 0], "charge_transition_levels": [{"transition": "(+1/0)", "above_valence_band_eV": {"HSE06": 0.96, "r2SCAN": 0.81, "r2SCAN_in_the_large_cell": 0.82}, "below_conduction_band_in_HSE06_eV": 0.36}], "levels_at_or_just_beyond_an_edge_in_HSE06": [{"transition": "(0/-1)", "above_valence_band_eV": {"HSE06": 1.4, "r2SCAN": 1.12, "r2SCAN_in_the_large_cell": 1.13}, "below_conduction_band_in_HSE06_eV": -0.07}]}, "H_i": {"stable_charges_in_HSE06": [1, 0, -1], "charge_transition_levels": [{"transition": "(+1/0)", "above_valence_band_eV": {"HSE06": 0.9, "r2SCAN": 0.66, "r2SCAN_in_the_large_cell": 0.66}, "below_conduction_band_in_HSE06_eV": 0.42}, {"transition": "(0/-1)", "above_valence_band_eV": {"HSE06": 1.15, "r2SCAN": 0.85, "r2SCAN_in_the_large_cell": 0.83}, "below_conduction_band_in_HSE06_eV": 0.18}]}}, "states": [{"method": "HSE06", "charge": 2, "stable_for_fermi_levels_eV": [0.0, 0.29], "net_spin_μB": 0, "structure": "One Re lies on a 6-fold site of Mo, with 6 S at 2.34 to 2.38 Å. One H lies between the sites, with 1 S at 1.37 Å. Those two atoms are 3.22 Å apart.", "energy_eV": {"HSE06": -5924.895}, "of_which_Kumagai_Oba_correction_eV": 0.592, "nearest_atoms": ["Re -0.70 0.40 -1.39", "H 0.70 -0.40 1.39", "S 0.90 -0.52 0.04", "S -0.67 2.20 -2.93", "S -2.24 -0.52 -2.93", "S -2.25 -0.53 0.14", "S -0.67 2.21 0.14", "S 0.92 -0.53 -2.88", "S -0.64 0.36 3.23", "S 2.53 0.37 3.24", "S 0.94 -2.38 3.23", "Mo -3.83 0.38 -1.40", "Mo -2.25 3.12 -1.40", "Mo 0.93 3.11 -1.40", "Mo -2.23 -2.36 -1.40", "Mo 2.55 0.41 -1.38", "Mo 0.92 -2.42 -1.38"], "next_state_found": {"method": "HSE06", "higher_by_eV": {"HSE06": 0.1}, "net_spin_μB": 0, "structure": "One Re lies on a 6-fold site of Mo, with 6 S at 2.37 Å. One H lies between the sites, with 3 Mo at 1.85 Å. Those two atoms are 4.83 Å apart."}}, {"method": "HSE06", "charge": 1, "stable_for_fermi_levels_eV": null, "net_spin_μB": 1, "structure": "One Re lies on a 6-fold site of Mo, with 6 S at 2.34 to 2.67 Å. One H lies between the sites, with 1 S at 1.38 Å. Those two atoms are 4.04 Å apart. Its largest moments, in μB, are 0.63 on Re, 0.11 on H and 0.11 on S.", "energy_eV": {"HSE06": -5924.581}, "of_which_Kumagai_Oba_correction_eV": 0.151}, {"method": "HSE06", "charge": 0, "stable_for_fermi_levels_eV": [0.29, 1.33], "net_spin_μB": 0, "structure": "One Re lies on a 6-fold site of Mo, with 6 S at 2.32 to 2.89 Å. One H lies between the sites, with 1 S at 1.38 Å. Those two atoms are 4.27 Å apart.", "energy_eV": {"HSE06": -5924.31}, "of_which_Kumagai_Oba_correction_eV": 0, "nearest_atoms": ["Re 1.40 0.81 -1.39", "H -1.40 -0.81 1.39", "S -0.44 -0.25 0.58", "S -0.24 -0.14 -2.71", "S 1.33 2.65 -2.81", "S 2.95 -0.18 -2.81", "S 2.85 -0.11 0.25", "S 1.33 2.52 0.25", "S -1.86 -2.92 0.33", "S -3.46 -0.15 0.32", "S -1.83 0.78 3.44", "S -0.24 -1.98 3.44", "Mo -0.26 -1.96 -1.15", "Mo -1.83 0.75 -1.16", "S -3.41 -1.97 3.43", "Mo 4.50 0.77 -1.25", "Mo 2.92 3.52 -1.25", "Mo -0.25 3.51 -1.22", "Mo 2.92 -1.97 -1.22"], "next_state_found": {"method": "HSE06", "higher_by_eV": {"HSE06": 0.46}, "net_spin_μB": 0, "structure": "One H lies between the sites, with 1 S at 1.34 Å. One Re lies on a 6-fold site of Mo, with 5 S at 2.31 to 2.38 Å and 1 H at 2.61 Å. Those two atoms are 2.61 Å apart."}}, {"method": "HSE06", "charge": -1, "stable_for_fermi_levels_eV": null, "net_spin_μB": 1, "structure": "One Re lies on a 6-fold site of Mo, with 6 S at 2.35 to 2.42 Å, 1 H at 2.96 Å and 1 Mo at 2.99 Å. One H lies between the sites, with 1 S at 1.40 Å. Those two atoms are 2.96 Å apart. Its largest moments, in μB, are 0.47 on Re, 0.36 on Mo and 0.10 on Mo.", "energy_eV": {"HSE06": -5922.543}, "of_which_Kumagai_Oba_correction_eV": 0.096}, {"method": "HSE06", "charge": -2, "stable_for_fermi_levels_eV": null, "net_spin_μB": 0, "structure": "One Re lies on a 6-fold site of Mo, with 6 S at 2.33 to 2.44 Å, 1 Mo at 2.87 Å and 1 H at 2.94 Å. One H lies between the sites, with 1 S at 1.40 Å. Those two atoms are 2.94 Å apart.", "energy_eV": {"HSE06": -5920.827}, "of_which_Kumagai_Oba_correction_eV": 0.439}], "search": {"charges_tried": [-4, -3, -2, -1, 0, 1, 2, 3, 4], "r2SCAN_relaxations_in_the_small_cell": 504, "r2SCAN_relaxations_in_the_main_cell": 47, "HSE06_relaxations": 18}, "host_crystal": {"lattice": "measured (Physical Review B 65, 0921051, 2002), with the atoms relaxed in r²SCAN", "primitive_cell_Å": ["3.1690 0.0000 0.0000", "-1.5845 2.7444 0.0000", "0.0000 0.0000 12.3240"], "atoms_Å": ["Mo 0.0000 1.8296 3.0810", "Mo 1.5845 0.9148 9.2430", "S 0.0000 1.8296 7.6898", "S 1.5845 0.9148 4.6342", "S 1.5845 0.9148 1.5278", "S 0.0000 1.8296 10.7962"], "static_permittivity_in_r2SCAN_xx_yy_zz": [14.9, 14.9, 6.0], "supercells": {"small": {"atoms": 72, "nearest_image_Å": 11}, "main": {"atoms": 120, "nearest_image_Å": 12.7, "matrix": [[4, 0, 0], [0, -1, -1], [3, 5, 0]], "k_point": [0.23, 0.27, 0.25]}, "large": {"atoms": 240, "nearest_image_Å": 17.6}}}, "notes_on_the_results": {"notes_with_values_in_HSE06_unless_they_name_another_method": ["HSE06's donor level of Re_Mo is probably too deep, since a review's effective-mass estimate (Krasheninnikov and others, Beilstein J. Nanotechnol. 17, 454) is 0.1 to 0.2 eV for the ionisation of such dopants in bulk crystals like MoS₂."]}, "run_times": ["search of many r²SCAN relaxations, four at a time, in the small cell, 13 runs (72 to 73 atoms): 709 to 3,340 s each on 16 vCPUs (AMD EPYC).", "r²SCAN relaxation, in the main cell, 48 runs: 61 to 344 s each on 8 vCPUs (AMD EPYC, Intel Xeon).", "HSE06 band edges, in the primitive cell (6 atoms): 14 s on 32 vCPUs (AMD EPYC).", "r²SCAN band edges, in the primitive cell, 2 runs (6 atoms): 10 s each on 32 vCPUs (AMD EPYC).", "HSE06 relaxation, in the main cell, 19 runs: 6 to 21 s each on one H100.", "r²SCAN relaxation, in the large cell: 50 s on 32 vCPUs (AMD EPYC).", "r²SCAN relaxation, in the large cell, 3 runs: 5 to 9 s each on one H100.", "HSE06 band edges, in the primitive cell (6 atoms): 107 s on 16 vCPUs (Intel Xeon)."]}